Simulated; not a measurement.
{"formula": "CuAu5Zn4", "space_group": "P4/mmm", "property": "orbital make-up of the electronic states", "method": {"name": "r²SCAN, with Löwdin's projections of the states", "program": "our DFT code", "known_error": "In our tests on 61 crystals, our DFT code and VASP agreed within 0.05 eV on a centre and 1 point on a share nine times in ten, but another choice of orbitals often changes a share by 10 to 60% of itself, and typically moves a centre by 0.1 eV, or by 0.3 for an early metal's d and 0.7 for a metal's p."}, "notes": ["Our DFT code projects the states on free atoms' orbitals, made orthogonal by Löwdin's method, and our own script averages over energy, so counts and shares are approximate.", "A shell's centre is the mean energy of the middle 80% of its filled states, over all its element's atoms, and its marks are the means around their 10% and 90% points. Its count includes its share of the bonds, so a formally empty shell has one too.", "In our tests against measurement (in arXiv:1505.05245 and arXiv:2007.11150), r²SCAN put the d states of Zn and Cd 1.6 to 3.2 eV too high.", "Energies are from the Fermi level, and states are counted down to −12 eV, or −17 for Zn 3d. A shell may have gaps between its marks, so its centre is a mean and needn't be a level. Weight in a distant band can pull a mark far out, and the centre too.", "Densities of states are of both spins, and are converged to about 5%, except beside narrow peaks and in dips. Those at the Fermi level are averaged over about 0.1 eV, so beside a steep edge they take in its tail.", "These states are calculated without spin–orbit coupling, which would split Au 5d."], "caution": "Some of these results are doubtful; see the notes after them.", "values": {"filled_shells": {"Cu 3d": {"electrons_per_atom": 9.8, "centre_eV": -2.57, "lower_mark_eV": -4.6, "upper_mark_eV": -1.9}, "Au 5d": {"electrons_per_atom": 9.8, "centre_eV": -5.09, "lower_mark_eV": -7.0, "upper_mark_eV": -3.4}, "Zn 3d": {"electrons_per_atom": 10.0, "centre_eV": -7.91, "lower_mark_eV": -8.3, "upper_mark_eV": -6.8}}, "states_at_the_fermi_level_per_eV_per_atom": 0.25, "mean_states_per_eV_per_atom_in_ranges_from_the_fermi_level": {"−1.5 to 0 eV": 0.28, "−0.3 to 0 eV": 0.26, "0 to 0.3 eV": 0.25, "0 to 1.5 eV": 0.22}, "shares_at_the_fermi_level_percent": {"Au 5d": 12, "Cu 3d": 4, "Zn 3d": 1, "the rest": 83}, "states_at_the_fermi_level_per_eV_per_atom_of_its_element": {"Cu 3d": 0.1, "Au 5d": 0.062, "Zn 3d": 0.005}}, "structure": {"cell": {"a": 3.166, "c": 15.335}, "sites": [["Cu", "1a", 0, 0, 0], ["Au", "1d", 0.5, 0.5, 0.5], ["Au", "2h", 0.5, 0.5, 0.0967], ["Au", "2h", 0.5, 0.5, 0.2972], ["Zn", "2g", 0, 0, 0.1942], ["Zn", "2g", 0, 0, 0.3986]], "relaxed_in": "r²SCAN", "starting_structure": "a calculated one from the Alexandria database"}, "ground_state": {"method": "r²SCAN", "program": "our DFT code", "energy_above_hull_meV_per_atom": 9, "magnetic_order": "none"}, "notes_on_the_results": {"notes": ["Within 1.5 eV of the Fermi level the density of states, per eV and atom and averaged over about 0.1 eV, is highest (0.33) at the lower end of that range. Within 1.5 eV of the Fermi level it is lowest (0.20) at +1.30 eV.", "The rest of the states lies in shells that aren't named, such as most elements' outer s, or in no orbital, as between the atoms. At the Fermi level it is so large that the named shells are a poor description. Most metals' empty p shells aren't projected on, so their neighbours' counts and shares take in part of that weight."]}, "run_times": {"this_property": ["Our DFT code, r²SCAN single point with density of states (10 atoms, 363 k-points, 2,205-point k-mesh for the density of states): 18 s on 16 vCPUs (AMD EPYC)."]}}